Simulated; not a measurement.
{"formula": "Ba3InSe4Br", "space_group": "I4/mcm", "property": "doping limits", "method": {"name": "r²SCAN+rVV10 supercells of the charged native defects, at one k-point, corrected for their size, and set against HSE06's band edges", "program": "VASP 6.6.1, with our DFT code for the band edges and the permittivity, and pydefect 0.10.1 for the correction", "known_error": "Where two crystals' limits differed by 0.75 eV or more, the one with the lower value had reached the higher measured carrier density in 26 of 26 p-type pairs, mostly against three oxides, and 36 of 47 n-type ones, and in wide gaps the limits can be too hopeful by 0.7 eV or more."}, "notes": ["The limits are from vacancies of Ba, In, Se and Br; interstitial Ba, In, Se and Br; the antisites Br on Se, Br on Ba, Br on In, Se on Ba, Se on In, Ba on Br, Ba on Se, In on Br, In on Se, In on Ba, Se on Br and Ba on In. Net charges are in brackets, with any spin. With its electrons paired, each is taken at its usual charges, or, if it has none, at growing charges of both signs, up to one that is too great for it, and beyond 4 only as far as its ions' full charges lead. Unpaired electrons are tried where one of those states has a level for them. A listed state needn't be the defect's stable one anywhere in the gap, and at a high charge may include carriers that the host traps beside it. The supercell has 54 atoms, and its images lie 9.7 Å apart. There, at one mean-value k-point, away from Γ, VASP relaxed 147 defect structures with PBEsol, and then, with r²SCAN+rVV10, each defect's best at each charge that it held. A relaxation stops, often at its first step in the second functional, once it is predicted to gain under 4 meV more in the first or 8 meV in the second, and that gain is counted. One that runs out of steps may have up to 50 meV left. The size correction (after Kumagai and Oba) uses a static permittivity of 16 to 20 by axis.", "A limit is the Fermi level at which the first of these native defects costs nothing, and says nothing of whether a dopant dissolves or is shallow. The growth may be as rich in Br as the element is at 0 K, and isn't limited by the hot gas.", "The remaining notes are on the crystal's structure and ground state.", "The gap in r²SCAN+rVV10 is typically 20 to 30% too narrow, by our tests."], "caution": "Some of these results are doubtful; see the notes after them.", "values": {"host_band_gap_eV": 3.15, "p_type_limit_above_valence_band_eV": 0.27, "n_type_limit_below_conduction_band_eV": 1.13, "growth_for_these_limits": "the best for each doping", "are_only_lower_bounds": true}, "structure": {"cell": {"a": 8.663, "c": 14.992}, "sites": [["Ba", "4a", 0, 0, 0.25], ["Ba", "8h", 0.1506, 0.6506, 0], ["In", "4b", 0, 0.5, 0.25], ["Se", "16l", 0.1614, 0.6614, 0.3578], ["Br", "4c", 0, 0, 0]], "relaxed_in": "r²SCAN+rVV10", "starting_structure": "a calculated one from the Open Quantum Materials Database"}, "ground_state": {"method": "r²SCAN+rVV10", "program": "our DFT code", "energy_above_hull_meV_per_atom": 0, "magnetic_order": "none"}, "notes_on_the_results": {"notes": ["Aligned by the mean electrostatic potential, HSE06's valence-band top lies 0.31 eV below r²SCAN+rVV10's, and its conduction-band bottom 0.20 eV above r²SCAN+rVV10's, whose gap is 2.64 eV with the supercell's settings. The chemical potentials are bounded by the crystal's competing phases, calculated in our DFT code with r²SCAN+rVV10 at 0 K. Any lower form of its own formula is ignored.", "p-type limit: 0.27 eV, counted from the valence-band top into the gap. With the Fermi level there, the Br vacancy (+) and Br on Se (+) cost nothing. This is in the growth that favours p-type doping most, with chemical potentials, counted from the elements at 0 K, of −4.67 eV for Ba, −1.83 eV for In, −0.13 eV for Se and −1.51 eV for Br, in equilibrium with solid Ba₂In₂Se₅ from the Materials Project and solid BaSe₃ from the Materials Project.", "In that growth, with the Fermi level at the valence-band top, the formation energies, in the order in which the donors would pin it, are −0.27 eV for the Br vacancy (+), −0.27 eV for Br on Se (+), −0.27 eV for Se on Ba (4+), −0.20 eV for Se on Ba (5+, spin 1/2), 0.05 eV for the Se vacancy (2+), 0.17 eV for Se on Ba (3+, spin 1/2), 0.36 eV for interstitial In (3+), 0.26 eV for Se on Ba (2+), 0.44 eV for Br on Ba (3+), 0.38 eV for Se on In (2+, spin 1/2), 0.77 eV for Ba on Se (4+), 0.72 eV for Ba on Br (3+), 0.82 eV for In on Se (3+), 0.57 eV for interstitial Br (2+, spin 1/2), 1.21 eV for In on Br (4+), 1.12 eV for In on Br (3+, spin 1/2), 0.45 eV for Se on In (+), 0.99 eV for Br on Ba (2+, spin 1/2), 1.12 eV for In on Br (2+), 1.25 eV for interstitial In (2+, spin 1/2), 1.62 eV for interstitial Ba (2+), 0.83 eV for Se on Ba (+, spin 1/2), 2.51 eV for Ba on Se (3+, spin 1/2), 0.89 eV for In on Ba (+), 3.58 eV for Br on In (4+), 3.20 eV for Br on In (3+, spin 1/2), 1.08 eV for interstitial Br (+), 2.48 eV for In on Se (2+, spin 1/2), 1.29 eV for Br on Ba (+), 3.04 eV for Ba on Br (2+, spin 1/2), 3.26 eV for Ba on Se (2+), 4.12 eV for Br on In (2+), 2.12 eV for interstitial In (+), 2.37 eV for the Se vacancy (+, spin 1/2), 3.22 eV for In on Br (+, spin 1/2), 3.77 eV for In on Se (+), 3.90 eV for Br on In (+, spin 1/2), 5.06 eV for Ba on Br (+) and 5.84 eV for Ba on Se (+, spin 1/2). Where a defect costs more at a greater charge, by these energies it never takes that charge with the Fermi level in the gap. For a lower form of Br on In (4+) and In on Se (5+) there is only a rough estimate from PBEsol, by which each would pin the Fermi level later. Around the Br vacancy (+), its 6 nearest Ba (at first 3.30 to 3.75 Å away) move about 0.1 Å outwards, and its 8 nearest Se (at first 3.89 Å away) move about 0.15 Å inwards.", "n-type limit: 1.13 eV, counted from the conduction-band bottom into the gap. With the Fermi level there, Se on Br (−) costs nothing. This is in the growth that favours n-type doping most, with chemical potentials, counted from the elements at 0 K, of −3.41 eV for Ba, 0.00 eV for In, −1.38 eV for Se and −2.13 eV for Br, in equilibrium with elemental In, solid BaBr₂ from the Materials Project and solid BaSe from the Materials Project.", "In that growth, with the Fermi level at the conduction-band bottom, the formation energies, in the order in which the acceptors would pin it, are −1.13 eV for Se on Br (−), −1.04 eV for In on Ba (−), −2.04 eV for the Ba vacancy (2−), −1.30 eV for Br on Ba (3−), −1.21 eV for the In vacancy (3−), −0.79 eV for In on Ba (2−, spin 1/2), −0.41 eV for Se on Ba (4−), −0.24 eV for Se on Ba (3−, spin 1/2), 0.05 eV for Se on Ba (2−), 0.50 eV for Br on Ba (2−, spin 1/2), 0.59 eV for the In vacancy (2−, spin 1/2), 1.20 eV for In on Se (3−), 0.85 eV for the Se vacancy (2−), 1.61 eV for In on Br (3−, spin 1/2), 1.81 eV for Br on In (3−, spin 1/2), 1.25 eV for interstitial Se (2−), 1.27 eV for In on Se (2−, spin 1/2), 0.89 eV for the Ba vacancy (−, spin 1/2), 1.90 eV for In on Br (2−), 1.99 eV for Br on In (2−), 1.02 eV for interstitial Br (−), 1.20 eV for the Br vacancy (−), 1.21 eV for the Se vacancy (−, spin 1/2), 1.79 eV for Br on Ba (−), 1.82 eV for Ba on In (−), 2.09 eV for In on Se (−, spin 1), 2.14 eV for interstitial Se (−, spin 1/2), 2.31 eV for Se on Ba (−, spin 1/2), 2.34 eV for In on Br (−, spin 1/2) and 4.15 eV for Br on In (−, spin 1/2). Where a defect costs more at a greater charge, by these energies it never takes that charge with the Fermi level in the gap. For Br on In (4−), a lower form of Se on Ba (4−), Ba on Br (−), Ba on Br (3−), Ba on Se (2−), Ba on Se (4−) and In on Br (4−) there is only a rough estimate from PBEsol, by which each would pin the Fermi level later. Se on Br (−) has 6 Ba at 3.22 to 3.46 Å and 8 Se at 3.94 to 3.98 Å, where Br had 6 Ba at 3.30 to 3.75 Å and 8 Se at 3.89 Å.", "HSE06 often falls short in a gap this wide. DD-RSH-CAM, a hybrid whose exact exchange follows the crystal's screening in r²SCAN, puts the band edges 3.7 eV apart, by our DFT code and without spin–orbit coupling. With its edges in place of HSE06's, the same defects would give a p-type limit of 0.54 eV and an n-type limit of 1.43 eV. In our tests on four oxides and nitrides, published n-type limits lay within about 0.2 eV of DD-RSH-CAM's, and three p-type ones between the two hybrids'.", "Se on In (3+) is left out, since it doesn't hold that charge here, and takes electrons from the valence band or from distant atoms. Whether a defect holds a charge was tested only in PBEsol or r²SCAN, so a state that is left out might be held with the Fermi level between r²SCAN's band edge and HSE06's. The p-type limit lies beyond r²SCAN's own band edge, so such a state could pin the Fermi level sooner. A hole or an electron in a wide orbital that is made of a band's own states is taken to move with that band's edge from r²SCAN to HSE06. The formation energies above include that change, which is 0.31 eV for the Ba vacancy (−, spin 1/2) and 0.20 eV for In on Ba (2−, spin 1/2).", "A self-trapped hole in the perfect crystal, which isn't counted here, costs nothing with the Fermi level 0.37 eV above the valence-band top, so by this method it pins the Fermi level there first."]}, "run_times": {"this_property": ["Our DFT code, r²SCAN single point, 2 runs (18 atoms): 13 s (16 k-points) and 21 s (75 k-points) on 4 vCPUs (AMD EPYC).", "Our DFT code, r²SCAN single point with band energies (18 atoms, 16 k-points, bands at 37 k-points): 15 s on 16 vCPUs (AMD EPYC).", "Our DFT code, r²SCAN single point with band energies, 2 runs (18 atoms, 16 k-points): 19 s (bands at 6 k-points) and 26 s (bands at 13 k-points) on 4 vCPUs (AMD EPYC).", "Our DFT code, HSE06 single point with band energies (18 atoms, 16 k-points, bands at 2 k-points): 2.0 min on 16 vCPUs (Intel Xeon).", "Our DFT code, r²SCAN single point with band energies (18 atoms, 32 k-points, bands at 4 k-points): 9 s on 4 vCPUs (AMD EPYC).", "Our DFT code, r²SCAN DFPT Γ-point phonons, permittivity and Born charges with their ground state (18 atoms, 32 k-points, further k-points of its own for the field's response): 92 s on 16 vCPUs (Intel Xeon).", "pydefect, finite-size charge corrections, 217 runs: 2 to 3 s each on 4 vCPUs, summing to 8.5 min.", "Our DFT code, r²SCAN DFPT permittivity and Born charges with their ground state (18 atoms, 32 k-points, further k-points of its own for the field's response): 26 s on 16 vCPUs (AMD EPYC).", "Our DFT code, RPA@r²SCAN dielectric matrix at one q-point with its ground state (18 atoms, 1 k-point, 2,347 empty bands, 100 eV screening cutoff): 78 s on 16 vCPUs (Intel Xeon).", "Our DFT code, DD-RSH-CAM single point (18 atoms, 16 k-points): 91 s on 16 vCPUs (Intel Xeon).", "Our DFT code, DD-RSH-CAM's screened stand-in single point with band energies (18 atoms, 16 k-points, bands at 2 k-points): 3.4 min on 16 vCPUs (Intel Xeon).", "Its runs, timed or not, include those on the perfect crystal, and any on an element, but not those behind its hull of competing phases."]}}